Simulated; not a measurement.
{"series": "Core levels after adsorption of H2O on the bare (110) faces of zinc-blende semiconductors", "what_changes": "the compound", "about": "These values are gathered from the members' own records, and the series may have further members that aren't given here. A pair of members is compared in the methods that have both. The methods disagree on it if two put it in opposite orders, each by more than any stated margin, and it's otherwise too close to tell if one is within that margin. Signs are counted likewise. A percentage is null where the mean size is within the margin. Agreement between methods doesn't show that they're right.", "quantities": [{"quantity": "O 1s binding energy from the clean face's vacuum level, in eV", "methods_and_checks": ["Plane-wave PAW DFT in VASP 6.6.1, as the difference of total energies with and without a core hole, corrected on a surface for the hole's periodic images. Each functional takes the same structure, which r²SCAN+rVV10 in our DFT code relaxed, mostly from a learned potential's proposal. Each element's binding energies are tied to one measured line, so the functionals' agreement on their size shows little, and it's their changes between members that test them. The runs have a frozen core, and on our test molecules r²SCAN's 2p shifts of Al, Si, P and S were on average 6 to 7% larger than all-electron PySCF's, by up to 0.6 eV, and some metals' were off by as large a share or more. A small shift whose initial- and final-state parts nearly cancel can be off by a larger one. A member with unlike atoms of an element gives the sort that its note names. Unless the quantity names an element, that atom can be of another element from one member to the next, as the one that binds comes first. Outside metals each face has its own zero, its vacuum level, so a change of binding energy between faces includes that of their potentials, and spectra wouldn't show it as it stands. Members can differ in their site and coverage, and their own records have the known errors."], "members": [{"member": "bare GaAs(110)", "note": "1s of O in H2O, bonded to 2 H, and to Ga of the surface; its sort is unchecked against measurements", "r²SCAN": 538.59, "HSE06": 538.57, "PBEsol": 538.41}, {"member": "bare InP(110)", "note": "1s of O in H2O, bonded to 2 H, and to In of the surface; its sort is unchecked against measurements", "r²SCAN": 538.29, "HSE06": 538.27, "PBEsol": 538.13}, {"member": "bare In₀.₅Ga₀.₅As(110)", "note": "1s of O in H2O, bonded to 2 H, and to Ga of the surface; its sort is unchecked against measurements", "r²SCAN": 538.5, "HSE06": 538.49, "PBEsol": 538.32}], "agreement": {"margin": 0.1, "all methods": {"on_each_member's_sign": {"agree": 3, "disagree": 0}, "on_each_pair's_order": {"agree": 2, "disagree": 0, "too_close_to_tell": 1}}, "HSE06 against r²SCAN": {"on_each_member's_sign": {"agree": 3, "disagree": 0}, "on_each_pair's_order": {"agree": 2, "disagree": 0, "too_close_to_tell": 1}, "mean_difference": -0.0167, "mean_absolute_difference_as_percent_of_the_mean_size": 0.0, "mean_absolute_difference_in_changes_between_members_as_percent_of_their_mean_size": 3.3}, "PBEsol against r²SCAN": {"on_each_member's_sign": {"agree": 3, "disagree": 0}, "on_each_pair's_order": {"agree": 2, "disagree": 0, "too_close_to_tell": 1}, "mean_difference": -0.173, "mean_absolute_difference_as_percent_of_the_mean_size": 0.0, "mean_absolute_difference_in_changes_between_members_as_percent_of_their_mean_size": 6.7}}}, {"quantity": "shift from free H2O's O bonded to 2 H, in eV", "methods_and_checks": ["Plane-wave PAW DFT in VASP 6.6.1, as the difference of total energies with and without a core hole, corrected on a surface for the hole's periodic images. Each functional takes the same structure, which r²SCAN+rVV10 in our DFT code relaxed, mostly from a learned potential's proposal. Each element's binding energies are tied to one measured line, so the functionals' agreement on their size shows little, and it's their changes between members that test them. The runs have a frozen core, and on our test molecules r²SCAN's 2p shifts of Al, Si, P and S were on average 6 to 7% larger than all-electron PySCF's, by up to 0.6 eV, and some metals' were off by as large a share or more. A small shift whose initial- and final-state parts nearly cancel can be off by a larger one. A member with unlike atoms of an element gives the sort that its note names. Unless the quantity names an element, that atom can be of another element from one member to the next, as the one that binds comes first. Outside metals each face has its own zero, its vacuum level, so a change of binding energy between faces includes that of their potentials, and spectra wouldn't show it as it stands. Members can differ in their site and coverage, and their own records have the known errors."], "members": [{"member": "bare GaAs(110)", "note": "1s of O in H2O, bonded to 2 H, and to Ga of the surface; counted from free H2O's O bonded to 2 H; its sort is unchecked against measurements", "r²SCAN": -1.31, "HSE06": -1.33, "PBEsol": -1.49}, {"member": "bare InP(110)", "note": "1s of O in H2O, bonded to 2 H, and to In of the surface; counted from free H2O's O bonded to 2 H; its sort is unchecked against measurements", "r²SCAN": -1.61, "HSE06": -1.63, "PBEsol": -1.77}, {"member": "bare In₀.₅Ga₀.₅As(110)", "note": "1s of O in H2O, bonded to 2 H, and to Ga of the surface; counted from free H2O's O bonded to 2 H; its sort is unchecked against measurements", "r²SCAN": -1.4, "HSE06": -1.41, "PBEsol": -1.58}], "agreement": {"margin": 0.1, "all methods": {"on_each_member's_sign": {"agree": 3, "disagree": 0}, "on_each_pair's_order": {"agree": 2, "disagree": 0, "too_close_to_tell": 1}}, "HSE06 against r²SCAN": {"on_each_member's_sign": {"agree": 3, "disagree": 0}, "on_each_pair's_order": {"agree": 2, "disagree": 0, "too_close_to_tell": 1}, "mean_difference": -0.0167, "mean_absolute_difference_as_percent_of_the_mean_size": 1.2, "mean_absolute_difference_in_changes_between_members_as_percent_of_their_mean_size": 3.3}, "PBEsol against r²SCAN": {"on_each_member's_sign": {"agree": 3, "disagree": 0}, "on_each_pair's_order": {"agree": 2, "disagree": 0, "too_close_to_tell": 1}, "mean_difference": -0.173, "mean_absolute_difference_as_percent_of_the_mean_size": 12.0, "mean_absolute_difference_in_changes_between_members_as_percent_of_their_mean_size": 6.7}}}, {"quantity": "shift from the substrate's own line, of a surface atom that the species has changed, in eV", "methods_and_checks": ["Plane-wave PAW DFT in VASP 6.6.1, as the difference of total energies with and without a core hole, corrected on a surface for the hole's periodic images. Each functional takes the same structure, which r²SCAN+rVV10 in our DFT code relaxed, mostly from a learned potential's proposal. Each element's binding energies are tied to one measured line, so the functionals' agreement on their size shows little, and it's their changes between members that test them. The runs have a frozen core, and on our test molecules r²SCAN's 2p shifts of Al, Si, P and S were on average 6 to 7% larger than all-electron PySCF's, by up to 0.6 eV, and some metals' were off by as large a share or more. A small shift whose initial- and final-state parts nearly cancel can be off by a larger one. A member with unlike atoms of an element gives the sort that its note names. Unless the quantity names an element, that atom can be of another element from one member to the next, as the one that binds comes first. Outside metals each face has its own zero, its vacuum level, so a change of binding energy between faces includes that of their potentials, and spectra wouldn't show it as it stands. Members can differ in their site and coverage, and their own records have the known errors."], "members": [{"member": "bare GaAs(110)", "note": "2p3/2 of surface Ga bonded to 3 As, and to O of the species; its sort is unchecked against measurements", "r²SCAN": 0.21, "HSE06": 0.22, "PBEsol": 0.19}, {"member": "bare InP(110)", "note": "3d5/2 of surface In bonded to 3 P, and to O of the species; its sort is unchecked against measurements", "r²SCAN": 0.14, "HSE06": 0.15, "PBEsol": 0.13}, {"member": "bare In₀.₅Ga₀.₅As(110)", "note": "2p3/2 of surface Ga bonded to 3 As, and to O of the species; its sort is unchecked against measurements", "r²SCAN": 0.17, "HSE06": 0.18, "PBEsol": 0.16}], "agreement": {"margin": 0.1, "all methods": {"on_each_member's_sign": {"agree": 3, "disagree": 0}, "on_each_pair's_order": {"agree": 0, "disagree": 0, "too_close_to_tell": 3}}, "HSE06 against r²SCAN": {"on_each_member's_sign": {"agree": 3, "disagree": 0}, "on_each_pair's_order": {"agree": 0, "disagree": 0, "too_close_to_tell": 3}, "mean_difference": 0.01, "mean_absolute_difference_as_percent_of_the_mean_size": 5.8, "mean_absolute_difference_in_changes_between_members_as_percent_of_their_mean_size": null}, "PBEsol against r²SCAN": {"on_each_member's_sign": {"agree": 3, "disagree": 0}, "on_each_pair's_order": {"agree": 0, "disagree": 0, "too_close_to_tell": 3}, "mean_difference": -0.0133, "mean_absolute_difference_as_percent_of_the_mean_size": 7.7, "mean_absolute_difference_in_changes_between_members_as_percent_of_their_mean_size": null}}}]}